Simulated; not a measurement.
{"formula": "MoRh2Zn", "space_group": "P4/mmm", "property": "relaxed structure and formation energy", "method": {"name": "r²SCAN", "program": "dft", "known_error": "On alloys and other crystals with few anions or none in our tests, it missed measured formation enthalpies by 0.05 eV per atom and volumes by 1.5% on average. Its competing phases and elements may have used one too. Put on one zero, their energies agreed within 0.13 meV per atom in nine of ten, but about one magnetic run in fifty ended in another state."}, "notes": ["A learned potential took the relaxation's first steps, and DFT finished it. No distortion of lower symmetry was looked for, except any that an order of spins or orbitals brings, so the crystal may be unstable against one.", "The hull is built from a list of measured and predicted phases of these elements, in the same method. Most of those were relaxed by a learned potential and then loosely by DFT, which in a few left the potential's cell as it was.", "In our tests the cohesive energies of 22 transition metals missed by 0.4 eV per atom on average, and a compound carries its elements' errors in proportion.", "The states at the Fermi level are averaged over about 0.1 eV.", "The formation energy is relative to bcc Mo, fcc Rh and hcp Zn.", "Our list of phases has no other structure of this formula, so none was compared."], "structure": {"cell": {"a": 2.808, "c": 7.069}, "sites": [["Mo", "1a", 0, 0, 0], ["Rh", "2h", 0.5, 0.5, 0.2568], ["Zn", "1b", 0, 0, 0.5]], "relaxed_in": "r²SCAN", "before_relaxation": {"source": "a calculated one from the Alexandria database", "space_group": "P4/mmm", "cell": {"a": 2.828, "c": 7.186}, "sites": [["Mo", "1a", 0, 0, 0], ["Rh", "2h", 0.5, 0.5, 0.2548], ["Zn", "1b", 0, 0, 0.5]]}}, "values": {"formation_energy_eV_per_atom": -0.341, "energy_above_hull_meV_per_atom": 0, "cohesive_energy_eV_per_atom": 4.84, "band_gap_eV": 0.0, "states_at_fermi_level_per_eV_per_atom": 0.55, "unenhanced_sommerfeld_coefficient_mJ_per_K2_per_mol_of_atoms": 1.3, "density_g_per_cm3": 10.94, "volume_Å3_per_atom": 13.93, "magnetic_order": "none", "dimensions_of_bonding": 3, "is_polar": false, "nearest_neighbours_Å": {"Rh–Zn": 2.63, "Mo–Rh": 2.69}, "neighbours": {"Mo": "8 Rh at 2.69 Å and 4 Mo at 2.81 Å [cuboctahedron]", "Rh": "4 Zn at 2.63 Å, 4 Mo at 2.69 Å and 4 Rh at 2.81 Å [cuboctahedron]", "Zn": "8 Rh at 2.63 Å and 4 Zn at 2.81 Å [cuboctahedron]"}, "shortest_distances_of_other_pairs_Å": {"Mo–Zn": 3.53}, "lowest_mixture_of_other_formulas": [{"formula": "MoRh6Zn5", "space_group": "Cmmm", "share_of_atoms": 0.6, "formation_energy_eV_per_atom": -0.428, "structure_is_by_analogy": true}, {"formula": "MoRh2", "space_group": "Pnma", "share_of_atoms": 0.3, "formation_energy_eV_per_atom": -0.256, "structure_is_from": "Alexandria"}, {"formula": "Mo", "share_of_atoms": 0.1}], "energy_above_that_mixture_meV_per_atom": -8}, "notes_on_the_results": {"notes": ["The relaxed crystal is itself among the listed phases, one from Alexandria.", "No lower state came from starting with parallel or opposed spins."]}, "run_times": {"relaxation_and_ground_state": ["The learned potential PET-MAD, first guess at the structure, which DFT may not use (4 atoms): 10 s on 4 vCPUs (Intel Xeon).", "r²SCAN single point, 11 runs: from 4 s (4 atoms, 144 k-points, spin-polarised) to 18 s (8 atoms, 400 k-points, spin-polarised, light settings) on 4 vCPUs (AMD EPYC), summing to 90 s.", "r²SCAN relaxation (4 atoms, 726 k-points, 6 steps): 11 s on 4 vCPUs (AMD EPYC).", "r²SCAN relaxation (4 atoms, 3,888 k-points, 4 steps): 9 s on 16 vCPUs (AMD EPYC).", "r²SCAN single point with band energies (4 atoms, 768 k-points, bands at 355 k-points): 7 s on 4 vCPUs (AMD EPYC).", "Together these used 10 vCPU-minutes."]}}